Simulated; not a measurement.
{"material": "amorphous Nb₀.₉Zr₀.₁O₂.₄₅ on GaN", "family": "amorphous insulators on GaN and silicon carbide", "design": {"channel": "GaN", "host": "Nb", "guest": "Zr", "share": 0.1, "nitrogen": 0}, "what": "one cell of amorphous Nb₀.₉Zr₀.₁O₂.₄₅", "formula": "Nb26Zr3O71", "method": "Quenched from the melt with the learned potential PET-MAD, which also gave the vibrations, and relaxed with its cell in r²SCAN (our DFT code). The gap with vibrations is from one snapshot, so its difference from the gap at rest is noisy. A gap is at Γ. It passes over one filled level for every 20 anions, and up to as many empty ones that are spread over fewer than ten atoms. The number of empty levels that are passed over is 0 in r²SCAN, 0 in HSE06, and in dielectric-dependent PBE0 0 at rest and 2 in the snapshot. So those four gaps may not all end on the same level. With no empty level passed over in each, and the same filled ones, the gaps would be 3.68, 4.73, 5.39 and 4.84 eV. Our DFT code is version 0.2.0, and VASP is version 6.6.1, in our patched build r10. PET-MAD gives forces in two ways, as the gradient of its energy and by a quicker direct prediction, which needn't agree with it. This cell was quenched with the gradient, and the glasses in the method's own check against measurements with the direct forces. The optical permittivity is from r²SCAN in VASP.", "check_against_measurements": {"summary": "Barriers for holes were compared with 18 photoemission values from three groups, mostly of simple oxides on GaN. A change of insulator within one group's values was 0.63 eV off, against 1.03 eV for predicting no change, but among the metal oxides alone it was hardly better than predicting no change. Barriers for electrons failed the same check (1.6 eV off, no better than no change), and oxynitrides, the interface's own dipole and the other properties are unchecked.", "properties": {"barrier for holes": {"bar": "missed, with an error in a change of 0.63 eV, where 0.5 was allowed and predicting no change gives 1.03", "least_change_taken_as_resolved": "0.65 eV"}}, "failed": {"barrier for electrons": "an error in a change of 1.63 eV, against a bar of 0.50 and 1.60 for predicting no change"}}, "known_limit": "Against 12 measured cases on GaN and SiC, ten of this method's conduction edges were within about 0.8 eV, as often high as low. MgO's was about 3 eV too low, and that of an oxide of Al and Ti 1.5 eV too high. So a change in the barrier for electrons between insulators was no better than predicting none.", "caveats": ["By our own rule, a cell is partly crystallised if its cations' strongest Bragg peak is over half a perfect crystal's. Glassy ones have 0.15 to 0.4 of it, and some lie between.", "The hybrid's gaps of these glasses can miss those of real films by about 2 eV either way. Silica's is 9.9 eV against a measured 8.9 (Afanas'ev and Stesmans, 2000), and MgO's barriers on GaN are 2.3 eV for holes and 0.1 for electrons, against a measured 1.2 and 2.8 (Supardan and colleagues, 2019)."], "quench_ps": 13.8, "partly_crystallised": false, "density_g_cm3": 3.908, "optical_permittivity_zz": 4.187, "gap_ev": {"r2scan": 3.683, "hse06": 4.731, "dielectric_dependent_pbe0": 5.394, "dielectric_dependent_pbe0_with_vibrations": 4.968}, "cations": {"Nb": {"anions_around": 5.231, "median_bond_angstrom": 1.936}, "Zr": {"anions_around": 6.333, "median_bond_angstrom": 2.12}}, "largest_force_left_ev_angstrom": 0.045, "structure_from_learned_potential": {"lattice_angstrom": [[11.779, 0.0, 0.0], [0.0, 11.779, 0.0], [0.0, 0.0, 11.779]], "sites_fractional": [["O", 0.936, 0.7417, 0.2942], ["Zr", 0.2557, 0.4083, 0.8354], ["O", 0.9758, 0.6378, 0.7798], ["O", 0.5922, 0.7684, 0.2434], ["Nb", 0.2814, 0.0091, 0.536], ["O", 0.9034, 0.8901, 0.6918], ["O", 0.2138, 0.1819, 0.5257], ["Nb", 0.5256, 0.3259, 0.1787], ["O", 0.6288, 0.5823, 0.4103], ["O", 0.9458, 0.5102, 0.429], ["Nb", 0.8616, 0.0821, 0.0892], ["O", 0.3148, 0.0613, 0.3855], ["O", 0.7114, 0.043, 0.1101], ["O", 0.7178, 0.5511, 0.2098], ["O", 0.9778, 0.1025, 0.72], ["Nb", 0.8539, 0.0179, 0.7892], ["Nb", 0.0993, 0.1872, 0.6603], ["Nb", 0.6173, 0.2345, 0.4284], ["O", 0.9996, 0.7008, 0.5455], ["Nb", 0.5229, 0.573, 0.812], ["O", 0.3438, 0.8646, 0.5043], ["O", 0.9232, 0.9069, 0.4587], ["O", 0.3774, 0.9438, 0.8652], ["Nb", 0.4092, 0.8272, 0.9529], ["O", 0.2542, 0.3991, 0.4337], ["O", 0.81, 0.8824, 0.885], ["O", 0.1677, 0.6355, 0.3685], ["O", 0.2299, 0.2553, 0.2523], ["O", 0.7162, 0.9303, 0.3234], ["O", 0.4839, 0.4619, 0.2468], ["O", 0.5179, 0.0997, 0.8057], ["O", 0.2428, 0.8471, 0.3083], ["Nb", 0.356, 0.113, 0.8035], ["O", 0.1906, 0.5685, 0.8084], ["O", 0.4184, 0.669, 0.3381], ["O", 0.9206, 0.0216, 0.2369], ["O", 0.4921, 0.9873, 0.2284], ["O", 0.5578, 0.6105, 0.0873], ["O", 0.313, 0.4326, 0.6645], ["O", 0.6037, 0.3624, 0.5137], ["Nb", 0.9066, 0.3352, 0.4417], ["Nb", 0.6692, 0.5223, 0.5469], ["Nb", 0.231, 0.4992, 0.5574], ["O", 0.8607, 0.1019, 0.9239], ["O", 0.2407, 0.0581, 0.156], ["O", 0.8096, 0.4254, 0.5552], ["O", 0.2892, 0.6488, 0.5521], ["O", 0.4044, 0.0568, 0.6328], ["Nb", 0.3007, 0.7322, 0.411], ["Nb", 0.9222, 0.5331, 0.9017], ["O", 0.5503, 0.5479, 0.6549], ["O", 0.5577, 0.8685, 0.0331], ["O", 0.4119, 0.2359, 0.1226], ["O", 0.9634, 0.9451, 0.0374], ["O", 0.4101, 0.4872, 0.8677], ["O", 0.0163, 0.5249, 0.1982], ["O", 0.3505, 0.8545, 0.1052], ["Nb", 0.884, 0.8136, 0.0055], ["Nb", 0.5752, 0.035, 0.6653], ["O", 0.8132, 0.6435, 0.9856], ["O", 0.2644, 0.7515, 0.9259], ["O", 0.4891, 0.7217, 0.8545], ["Nb", 0.6216, 0.9128, 0.1702], ["O", 0.1269, 0.2998, 0.7581], ["O", 0.5953, 0.1041, 0.5123], ["O", 0.8642, 0.2313, 0.1204], ["O", 0.8382, 0.4357, 0.029], ["Nb", 0.2922, 0.2463, 0.3899], ["O", 0.6517, 0.5286, 0.884], ["O", 0.8759, 0.4542, 0.7774], ["O", 0.5806, 0.8903, 0.6662], ["O", 0.7954, 0.8326, 0.1394], ["O", 0.7331, 0.074, 0.7129], ["O", 0.4483, 0.2558, 0.3752], ["Zr", 0.9757, 0.3661, 0.1193], ["O", 0.3546, 0.2645, 0.7912], ["O", 0.0865, 0.2431, 0.0791], ["Nb", 0.2439, 0.2187, 0.0744], ["O", 0.2143, 0.0767, 0.7088], ["Nb", 0.328, 0.9562, 0.2247], ["O", 0.0229, 0.7248, 0.9688], ["O", 0.7819, 0.2365, 0.4303], ["O", 0.6142, 0.3835, 0.0623], ["O", 0.6333, 0.2454, 0.2644], ["O", 0.2629, 0.355, 0.9961], ["Nb", 0.6995, 0.5288, 0.0509], ["Nb", 0.0134, 0.8486, 0.5911], ["Zr", 0.9236, 0.5543, 0.631], ["Nb", 0.0152, 0.6096, 0.3265], ["O", 0.0836, 0.487, 0.6039], ["Nb", 0.133, 0.7097, 0.8447], ["O", 0.1225, 0.8088, 0.7231], ["O", 0.0419, 0.4573, 0.9663], ["O", 0.0045, 0.2601, 0.5388], ["O", 0.2748, 0.1266, 0.9463], ["O", 0.961, 0.3283, 0.2965], ["Nb", 0.8651, 0.8954, 0.3122], ["O", 0.1305, 0.952, 0.5385], ["Nb", 0.5666, 0.6136, 0.2515], ["O", 0.7687, 0.6293, 0.6056]]}, "structure_after_r2scan": {"lattice_angstrom": [[11.715, 0.267, 0.085], [0.267, 11.761, -0.168], [0.085, -0.168, 11.804]], "sites_fractional": [["O", 0.9237, 0.7375, 0.2958], ["Zr", 0.2492, 0.414, 0.8369], ["O", 0.981, 0.6524, 0.7653], ["O", 0.603, 0.761, 0.2391], ["Nb", 0.2787, 0.0079, 0.5401], ["O", 0.9015, 0.8931, 0.6899], ["O", 0.2098, 0.1845, 0.5349], ["Nb", 0.5449, 0.3218, 0.1638], ["O", 0.6263, 0.5765, 0.4062], ["O", 0.9369, 0.5126, 0.4328], ["Nb", 0.846, 0.081, 0.0957], ["O", 0.3076, 0.0585, 0.3894], ["O", 0.6945, 0.0469, 0.1173], ["O", 0.7292, 0.5388, 0.2039], ["O", 0.9782, 0.1008, 0.7385], ["Nb", 0.8499, 0.0231, 0.7948], ["Nb", 0.0958, 0.1836, 0.6696], ["Nb", 0.6141, 0.2382, 0.4353], ["O", 0.0037, 0.7054, 0.5346], ["Nb", 0.5223, 0.5656, 0.8186], ["O", 0.3303, 0.8578, 0.5045], ["O", 0.9183, 0.9114, 0.4559], ["O", 0.3693, 0.935, 0.861], ["Nb", 0.3944, 0.822, 0.9533], ["O", 0.2465, 0.4026, 0.4437], ["O", 0.8064, 0.8843, 0.8826], ["O", 0.1638, 0.6399, 0.3591], ["O", 0.2473, 0.2618, 0.2557], ["O", 0.7059, 0.9323, 0.3274], ["O", 0.4948, 0.4556, 0.2348], ["O", 0.5173, 0.088, 0.8082], ["O", 0.2345, 0.8481, 0.3097], ["Nb", 0.3562, 0.1072, 0.8089], ["O", 0.2123, 0.5827, 0.7491], ["O", 0.4187, 0.669, 0.3191], ["O", 0.9099, 0.0192, 0.2372], ["O", 0.4803, 0.9778, 0.2336], ["O", 0.5699, 0.602, 0.0822], ["O", 0.3128, 0.4077, 0.6646], ["O", 0.6029, 0.3695, 0.5202], ["Nb", 0.9049, 0.3339, 0.4569], ["Nb", 0.6641, 0.5291, 0.5481], ["Nb", 0.2297, 0.4998, 0.5772], ["O", 0.8422, 0.1052, 0.9336], ["O", 0.2334, 0.0659, 0.1638], ["O", 0.8059, 0.4304, 0.5653], ["O", 0.3008, 0.636, 0.5352], ["O", 0.4086, 0.0511, 0.6285], ["Nb", 0.297, 0.7252, 0.4021], ["Nb", 0.9431, 0.5469, 0.8983], ["O", 0.5453, 0.5546, 0.6594], ["O", 0.5497, 0.8662, 0.0348], ["O", 0.4265, 0.2375, 0.1133], ["O", 0.9557, 0.9458, 0.0348], ["O", 0.4017, 0.4901, 0.8698], ["O", 0.0164, 0.5186, 0.2051], ["O", 0.3399, 0.8569, 0.1031], ["Nb", 0.8812, 0.8145, 0.9999], ["Nb", 0.5781, 0.0314, 0.6611], ["O", 0.8115, 0.6448, 0.9806], ["O", 0.2587, 0.7425, 0.9185], ["O", 0.4952, 0.7149, 0.8659], ["Nb", 0.6147, 0.9095, 0.1666], ["O", 0.1221, 0.2981, 0.7648], ["O", 0.6084, 0.1073, 0.517], ["O", 0.8549, 0.2305, 0.1342], ["O", 0.8767, 0.443, 0.0202], ["Nb", 0.2886, 0.2497, 0.4017], ["O", 0.6536, 0.5117, 0.883], ["O", 0.8862, 0.4737, 0.7761], ["O", 0.5983, 0.8871, 0.653], ["O", 0.7917, 0.8375, 0.1378], ["O", 0.7311, 0.08, 0.7166], ["O", 0.4443, 0.2496, 0.4069], ["Zr", 0.9703, 0.3556, 0.1454], ["O", 0.3476, 0.2587, 0.8029], ["O", 0.092, 0.2562, 0.0862], ["Nb", 0.256, 0.2266, 0.0805], ["O", 0.2178, 0.0729, 0.713], ["Nb", 0.3158, 0.9587, 0.2312], ["O", 0.0171, 0.7193, 0.9567], ["O", 0.7822, 0.2447, 0.4308], ["O", 0.6471, 0.37, 0.0547], ["O", 0.6274, 0.2405, 0.2711], ["O", 0.2658, 0.3555, 0.9972], ["Nb", 0.7144, 0.5222, 0.0435], ["Nb", 0.0085, 0.8576, 0.5813], ["Zr", 0.9208, 0.5667, 0.6252], ["Nb", 0.0102, 0.6086, 0.3329], ["O", 0.0756, 0.4794, 0.6011], ["Nb", 0.1353, 0.7075, 0.8206], ["O", 0.1261, 0.8151, 0.7143], ["O", 0.0937, 0.4968, 0.9118], ["O", 0.9933, 0.2495, 0.5542], ["O", 0.2828, 0.1234, 0.9577], ["O", 0.9708, 0.3208, 0.3137], ["Nb", 0.8545, 0.8953, 0.3104], ["O", 0.1203, 0.9683, 0.5457], ["Nb", 0.5743, 0.6096, 0.2478], ["O", 0.7608, 0.6398, 0.5987]]}, "run_times": ["r²SCAN and HSE06 on the channel's crystal in our DFT code (4 atoms): 11 s on 16 vCPUs (Intel Xeon).", "melt and quench of the insulator on the channel with PET-MAD, 10 runs (284 atoms): 733 to 1,708 s each on 16 vCPUs (AMD EPYC, Intel Xeon).", "r²SCAN relaxation of the stack in our DFT code, 10 runs (374 atoms): 460 to 1,990 s each on 16 vCPUs (Intel Xeon).", "melt, quench and vibrations of the glass with PET-MAD, on its energy's gradient, 6 runs (100 atoms): 3,254 to 3,373 s each on 4 vCPUs (AMD EPYC).", "r²SCAN relaxation of the glass in our DFT code, 6 runs (100 atoms): 130 to 1,316 s each on 16 vCPUs (AMD EPYC, Intel Xeon).", "levels of the glass in our DFT code, once with HSE06 and twice with dielectric-dependent PBE0, 6 runs (100 atoms): 239 to 862 s each on 16 vCPUs (AMD EPYC, Intel Xeon)."]}